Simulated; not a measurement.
{"fragment": "OOH", "formula": "HO2", "covered_by": "cymene*, 1 in the cell, or 0.6 a nm²", "abbreviations": {"cymene": "p-cymene, C10H14"}, "face": "Ru(0001)", "about": "Part of a network of reactions for the thermal atomic layer deposition of Ru on itself. The slab was cut from the crystal at rev-vdW-DF2's lattice (a = 2.711, c = 4.276 Å), and is 6.4 Å thick, with its lowest 50% of atoms held. In rev-vdW-DF2's tests of this slab with Cl, CO and an adatom, a finer k-mesh than the energies' moved an energy of adsorption by up to 0.01 eV (0.5%), a wider cell (where the site was the same) by 0.01 eV (0.6%), and more held layers by 0.07 eV (3.3%), where the percentages are of those energies' mean size.", "method": "Plane-wave PAW DFT in our DFT code. rev-vdW-DF2 made the structures and vibrations, from starts that learned potentials proposed, and r²SCAN+rVV10, optB88-vdW and RPBE are single points on those structures. optB88-vdW is close kin to rev-vdW-DF2, so their agreement shows little. RPBE has no dispersion, so it binds large fragments too weakly, to the slab and to each other. A star marks what is adsorbed. Energies are electronic, with no zero-point energy unless they say so. PET-MAD ran with D3 dispersion. The slab is Ru100, with its lowest 50 atoms held, in a cell of 1.59 nm² by 25 Å, with a dipole correction. Its k-mesh is 2×2 shifted for structures and 3×3 shifted for energies, which are extrapolated from a Gaussian smearing of 0.2 eV. Each energy had a search for lower electronic states. rev-vdW-DF2's also tested for a magnet, and the other methods have spin only where it found one. In a bond or a structure the slab's atoms are marked (s) and the layer's (l), and z is from the slab's highest atom under the layer alone. Atoms count as bonded within 1.22 times the sum of their covalent radii plus 0.1 Å, and hollows of different stacking aren't told apart. The layer's copies are spectators, and whatever the equation names is added to them. Every structure has that same count, which stay whole on the slab but are arranged anew, and its energy is taken against the layer alone, as its own search arranged it, which needn't be the lowest way. What is added can squeeze the spectators into the rest of a small cell, which can cost more than on a wide face at this coverage. Only a metal atom that is added, bare or in a complex, may bond to spectators, and not if one of its ligands is their like. Any other bond to one counts as another species, and so as another step. Whether such a layer would form, or last at a process's temperature, isn't tested here.", "the_layer_alone_in_rev-vdW-DF2": {"copies_by_their_bonds": {"C to 1 Ru (×5); H to 1 Ru": 1}}, "known_errors": ["Against 9 binding energies of H, O and small molecules on Ru, Rh and Ir, derived from measurements, the mean absolute error was 0.33 eV (29% of the mean size) in rev-vdW-DF2, 0.49 (43%) in r²SCAN+rVV10, 0.33 (29%) in optB88-vdW and 0.29 (25%) in RPBE. In rev-vdW-DF2, all of them were too strong. RPBE's error is mostly that of NH₃ and two alkanes, which it binds too weakly or not at all. In rev-vdW-DF2, 7 differences between them of over 0.2 eV (0.61 on average) were 25% off, and 100% had the right sign. So rev-vdW-DF2 missed our pass mark (0.2 eV and 25%, with differences under 50% off and 85% right in sign). Trends between faces are barely tested. No measured case had a halogen, a precursor or a large ligand, or was on Mo or a compound.", "That check is of clean faces. Among spectators only two values were checked, water's binding among O on Ru and CO's barrier to burning among O on Rh (with 0.44 of a layer, against the measured 0.5), and the mean absolute error was 0.18 eV (20% of the mean size) in rev-vdW-DF2, 0.33 (37%) in r²SCAN+rVV10, 0.18 (21%) in optB88-vdW and 0.27 (30%) in RPBE. These are too few for a pass.", "A lower arrangement may exist. A fragment that is no step's reactant has seldom had such a start.", "Of 161 random states and tops on covered faces, a search twice as long from another seed found one lower by over 0.1 eV for 29 (18%), by 1.12 eV at most, and only a higher one for 25. It found one for 1 of the 2 that had none.", "In 14 random cases with no spin in the narrower cells, VASP's r²SCAN+rVV10 gave the saddles' heights over their two ends within 0.008 eV of this program's on average (1.0% of their mean size), and 0.04 eV at worst."], "search": "The learned potential PET-MAD relaxed 69 starts, and then 32 changes to the lowest. Some were set aside, as it broke up (54 starts); it bonded to a spectator (2 starts). Another learned potential relaxed the lowest again. DFT relaxed 4 of the proposed structures.", "outcome": "No minimum was found in which it and the layer both stay whole, with no bond between them that would count as another species. In rev-vdW-DF2 the lowest of the starts that broke gave OH* + O*.", "run_times": ["a search for a fragment's layers with the learned potential PET-MAD (244 atoms): 3,726 s on 16 vCPUs (AMD EPYC).", "anneals by molecular dynamics, and relaxations with a learned potential, and not DFT (124 atoms): 136 s on one shared H100.", "relaxations with a learned potential, and not DFT, 2 runs (124 to 127 atoms): 2 s each on one shared H100.", "rev-vdW-DF2 relaxation of a slab in our DFT code, 9 runs (124 to 127 atoms): 252 to 2,739 s each on 16 vCPUs (AMD EPYC, Intel Xeon).", "a run of our DFT code that needed more memory (124 atoms): 637 s on 16 vCPUs (AMD EPYC).", "rev-vdW-DF2 single point on a slab in our DFT code, with a search for lower electronic states (124 atoms): 344 s on 32 vCPUs (AMD EPYC).", "a search for a fragment's poses with the learned potential PET-MAD (103 atoms): 250 s on 16 vCPUs (Intel Xeon).", "a search for a fragment's poses among spectators with the learned potential PET-MAD (127 atoms): 759 s on 16 vCPUs (AMD EPYC).", "r²SCAN+rVV10 single point on a slab in our DFT code, with a search for lower electronic states (124 atoms): 345 s on 16 vCPUs (AMD EPYC).", "optB88-vdW single point on a slab in our DFT code, with a search for lower electronic states (124 atoms): 95 s on 16 vCPUs (AMD EPYC).", "RPBE single point on a slab in our DFT code, with a search for lower electronic states (124 atoms): 77 s on 16 vCPUs (AMD EPYC).", "rev-vdW-DF2 single point on a slab in our DFT code, with a search for lower electronic states (124 atoms): 85 s on 16 vCPUs (AMD EPYC)."]}